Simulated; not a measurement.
{"formula": "CaVSi2O6", "space_group": "C2/c", "property": "magnetocrystalline anisotropy and orbital moments", "method": {"name": "r²SCAN with spin–orbit coupling, in the projected form, by second variation", "program": "dft", "known_error": "On insulators with first-row d³ or high-spin d⁵ ions in our tests, it missed the measured anisotropy by up to 0.35 meV per magnetic atom. On eight of those in the DFT code, second variation missed by up to 0.13 meV, which was half of that crystal's measured value, and gave the wrong sign for one with a tiny anisotropy. r²SCAN has no unique form for spins that can tilt. On 60 random magnets with small cells, in the DFT code but with older PAW data and coarser k-meshes, the spin–orbit part in its multicollinear form, which we trust less, differed from the projected form's by a median of 21%, and had the other sign for 6. In the projected form, second variation came within 10% of self-consistent runs for 56 of the 58 of those that had both."}, "notes": ["Spin–orbit coupling is added to the collinear state by second variation. In r²SCAN the spin moments within atomic spheres are V ±2.20 μB. This calculation leaves out the U, so its moments and gap differ from the ground state's. Without spin–orbit coupling, and on a rough k-mesh, the gap is about 2.0 eV.", "The anisotropy is for 0 K, and includes the dipolar energy. We haven't tested the orbital moments against measurements.", "The remaining notes are on the crystal's structure and ground state.", "In our tests on oxides, the gap in r²SCAN with a U missed measured ones by 0.5 eV on average, and was about as often too wide as too narrow.", "r²SCAN+U can choose the wrong magnetic order, or give one to a crystal that really has none."], "caution": "Some of these results are doubtful; see the notes after them.", "structure": {"cell": {"a": 9.926, "b": 9.01, "c": 5.236, "beta": 104.89}, "sites": [["Ca", "4e", 0, 0.2005, 0.25], ["V", "4e", 0, 0.5881, 0.25], ["Si", "8f", 0.2109, 0.0933, 0.7666], ["O", "8f", 0.1218, 0.4082, 0.1519], ["O", "8f", 0.1364, 0.2472, 0.6746], ["O", "8f", 0.1496, 0.02, 0.0068]], "relaxed_in": "r²SCAN+U (U = 1 eV on V)", "starting_structure": "a calculated one from the Materials Project"}, "values": {"anisotropy_constant_MJ_per_m3": 0.016, "anisotropy_energy_meV_per_magnetic_atom": 0.012, "easy_axis": "[−0.80 0 1]", "hard_axis": "b", "direction_is_clear_of_the_known_error": false, "orbital_moments_μB": {"spins along [−0.80 0 1]": {"V": -0.025}, "spins along [0.41 0 1]": {"V": -0.025}}}, "ground_state": {"method": "r²SCAN+U", "program": "dft", "energy_above_hull_meV_per_atom": 0, "magnetic_order": "antiferromagnetic"}, "notes_on_the_results": {"notes": ["In the calculated order, spins are opposed in all of the V–V pairs at 3.06 Å. The real crystal's pattern can be another.", "The easiest direction comes out as [−0.80 0 1]. Spins along [0.41 0 1] cost 0.0115 meV per magnetic atom more, and along b, the hardest, 0.0162. The barrier between the first two is K = 0.0163 MJ/m³, to within about 0.0001 from the k-points and their smearing. K is less than semilocal functionals usually miss by in an insulator, so which direction is easier isn't settled.", "In meV per magnetic atom, the energy along [0.41 0 1] less that along [−0.80 0 1] is made of +0.0087 from spin–orbit coupling in second variation and +0.0028 from the dipolar fields between the atoms (without a sample's shape). Half the change in each element's spin–orbit energy is Ca −0.0001, V +0.0087, Si +0.0001, O +0.0002. That splits what two elements cause together equally between them, and would add up to the first part if second order were exact.", "Orbital moments are means over a site's atoms, projected on orthogonalised (Löwdin) atomic orbitals, in second variation, and positive where parallel to the atom's spin.", "The dipolar part is summed over the spin density of the run without spin–orbit coupling. It leaves out each atom's field on itself, taking an atom to be all the points that lie nearest to it. With touching spheres as the atoms, it would be +0.0044 meV per magnetic atom, in place of +0.0028.", "In its projected form, r²SCAN sees the spin density only along the direction that is being tested, so a tilt of the spins away from that direction has no exchange field.", "The finest k-mesh has 432 points, with a smearing of 0.05 eV. The directions are compared by their free energies at that smearing. The PAW data and the cutoff, of 594 eV, are the defaults of the DFT code."]}, "run_times": {"this_property": ["r²SCAN single point (20 atoms, 54 k-points, spin-polarised): 35 s on 4 vCPUs (Intel Xeon).", "NumPy and SciPy, dipolar sum over the spin density: 15 s on 4 vCPUs (Intel Xeon).", "r²SCAN single point with force-theorem magnetic anisotropy, continued from the converged state (20 atoms, 54 k-points, 432-point k-mesh for the non-self-consistent bands, spin-polarised): 4.3 min on 4 vCPUs (Intel Xeon).", "Together these used 21 vCPU-minutes."]}}